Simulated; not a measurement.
{"material": "amorphous SiO₂/largely crystalline HfO₂ with an oxide layer of 50% Pa and 50% Ta, at 3.6×10¹⁴ cations/cm²", "family": "thinner and thicker dipole layers between amorphous silica and largely crystalline hafnia", "design": {"dopant": "Ta", "codopant": "Pa", "share": 50, "cations": 4}, "added_cations_1e14_per_cm2": {"Pa": 1.81, "Ta": 1.81}, "method": "Learned potentials made this structure. NEP89 quenched the two films, and PET-MAD relaxed them, and then, with every mass set to 25 u, melted the middle of the stack at 5000 K, held it at 3200 K for 4.5 ps, cooled it to 1400 K in 9 ps and then to 100 K, and relaxed it. r²SCAN at 500 eV (PAW, Γ point, dipole correction) then relaxed it for up to 12 steps, towards 0.12 eV/Å. Atoms tagged 0 stayed where the potentials put them, and those tagged 2 moved as one body. The undoped stacks' and crystalline oxides' values were calculated beforehand in the DFT code, with the same PAW files. A threshold shift is the vacuum step of a blank, which is the same stack with a layer of HfO₂, less this stack's. The blank's layer has as many cations as this one. What HSE06 adds to the blank is taken from a blank with eight. No cell was tested for whether bonds still join the silica to the hafnia.", "check_against_measurements": "At this dose the method failed its check. With La, Al and Y, mean shifts from the blank were 0.165 V off, where predicting no shift gives 0.166, though the three came out in the measured order. From the stack with no layer, which wasn't the check's zero, they were 0.05 V off. The measured values were interpolated or scaled from other doses, and the other elements and quantities are unchecked at this one. No measured shift was compared for Pa. Measured with Ta alone, in other stacks: about +0.1 V from a cap of unknown dose (Sato et al., VLSI Symposium 2008).", "limits": "There is no silicon channel, gate metal or fixed charge, and the layer was put at the interface by hand. The potentials have no explicit long-range electrostatics. PET-MAD's energies favour large dipoles more than r²SCAN's do, so it probably exaggerates differences between layers. The slab's free faces can set its gap. The melt's height is fixed by an assumed volume for each oxide, which the added thickness mostly repeats.", "note": "This is one small glass. Its step scatters from glass to glass by 0.6 to 1.2 V, depending on the layer, so only the mean of many is a prediction. A state's shares are as the DFT code divides it among the atoms, and another division would give other shares.", "zero_of_the_shifts": "The blank only adds HfO₂ to HfO₂, which should shift nothing, yet its vacuum step lies 0.21 ± 0.05 V from that of the stack with no layer, for an unknown cause. So the zero of these shifts is unsure by about that much, and those from the blank were mostly more negative than the measured ones.", "threshold_shift_of_all_cells_V": {"mean": -0.216, "standard_error": 0.064, "cells": 125, "mean_from_the_stack_with_no_layer": -0.003}, "r2SCAN": {"vacuum_step_hafnia_less_silica_eV": -1.674, "slab_gap_eV": 3.267, "highest_filled_state_shares": {"O": 0.95, "Si": 0.0, "Hf": 0.04, "Ta": 0.0, "Pa": 0.0}, "lowest_empty_state_shares": {"O": 0.11, "Si": 0.0, "Hf": 0.01, "Ta": 0.0, "Pa": 0.87}, "threshold_shift_V": 0.211, "largest_force_left_eV_per_angstrom": 0.1, "dopants": {"Pa": {"effective_coordination_number": 5.65, "oxygen_bond_angstrom": 2.218, "share_of_its_oxygens_on_Si": 0.21, "share_of_its_oxygens_on_Hf": 0.79}, "Ta": {"effective_coordination_number": 4.45, "oxygen_bond_angstrom": 1.94, "share_of_its_oxygens_on_Si": 0.4, "share_of_its_oxygens_on_Hf": 0.5}}, "Si_O_Si_bridges": 41, "oxygens_on_one_Si": 14, "O_O_bonds": 0}, "structure_from_the_learned_potentials": {"cell_angstrom": [10.5, 10.5, 28.0], "elements": "O Si O Si O O Si Si O Si O Si O O O O Si O O O O Si Si O O O Si O O O O O Si O O O O Si O O O O Si O O Si Si Si O O O Si O O Si O O O O O O Si Si O O O O O Si Si Si Si O O O O O Hf O Hf O Hf O O O O Hf O O O Hf O O O Hf Hf O O O O O Hf O O O Hf O O O O O Hf Hf Hf Hf Hf Hf O O Hf O O O O Hf Hf O Hf O O Hf O Hf O O O O Hf Hf Hf O O O O O O Ta O O O O Ta O O Pa O O Pa", "tags": "11000111100000111010100001100110101010001001010000001100100111111111110012121112111122121221121111122122122212211212212221221212222211112212121111111111111111", "positions_angstrom": [[2.034, 0.754, 9.754], [5.318, 7.809, 12.214], [5.775, 4.204, 5.456], [0.482, 7.724, 6.099], [7.397, 4.171, 7.466], [2.59, 3.434, 9.803], [5.487, 3.932, 14.324], [8.693, 0.496, 15.838], [5.36, 6.835, 10.908], [7.151, 4.893, 6.019], [1.87, 5.605, 8.335], [2.647, 4.184, 8.345], [4.549, 8.046, 6.357], [10.038, 4.964, 7.331], [7.231, 2.6, 9.561], [7.43, 5.36, 10.231], [6.44, 6.544, 9.737], [0.224, 9.252, 5.555], [7.553, 7.737, 9.687], [6.677, 8.81, 7.47], [5.475, 5.532, 14.503], [1.114, 0.074, 6.008], [10.056, 5.0, 5.7], [2.691, 8.866, 8.26], [0.391, 0.531, 7.376], [8.098, 1.817, 12.024], [2.149, 2.125, 10.688], [0.072, 7.45, 7.675], [1.223, 1.496, 5.226], [10.055, 5.984, 9.766], [6.26, 3.5, 12.946], [8.544, 4.627, 5.195], [2.843, 9.84, 9.574], [0.797, 4.043, 5.219], [4.392, 10.303, 9.522], [3.434, 2.932, 5.51], [6.955, 10.254, 9.728], [5.918, 7.465, 6.988], [4.088, 4.281, 7.61], [10.306, 6.548, 5.217], [6.078, 3.267, 15.681], [8.363, 1.619, 7.561], [0.286, 5.98, 8.355], [9.308, 3.669, 10.686], [2.669, 10.062, 6.061], [2.565, 8.662, 12.459], [9.507, 0.617, 8.183], [7.537, 9.067, 8.816], [5.611, 6.534, 8.28], [2.092, 7.518, 6.047], [8.942, 9.605, 8.288], [4.738, 3.371, 6.413], [5.724, 1.412, 11.206], [9.561, 1.228, 9.721], [7.131, 2.637, 7.95], [1.788, 3.089, 7.473], [8.986, 1.925, 15.047], [5.706, 2.26, 7.184], [6.842, 6.506, 6.051], [0.046, 0.05, 13.352], [2.503, 8.9, 10.862], [8.552, 2.27, 10.465], [5.598, 10.458, 10.562], [9.681, 7.338, 14.426], [9.325, 5.796, 12.224], [0.827, 2.285, 11.634], [5.416, 9.352, 11.716], [8.629, 9.673, 14.908], [6.49, 1.935, 12.535], [8.989, 5.248, 10.739], [1.808, 2.898, 5.835], [3.081, 8.616, 6.695], [5.027, 8.091, 15.78], [2.032, 9.047, 22.801], [5.682, 0.065, 19.053], [5.532, 9.045, 22.797], [8.294, 2.961, 17.731], [0.243, 6.373, 18.537], [5.684, 1.142, 13.706], [3.783, 2.648, 22.363], [5.507, 5.337, 19.136], [9.241, 3.861, 16.199], [4.229, 0.028, 16.917], [10.135, 0.208, 16.598], [3.785, 4.117, 20.972], [7.284, 4.116, 20.981], [3.767, 6.522, 18.674], [2.041, 6.604, 22.745], [8.936, 5.763, 19.162], [0.282, 4.12, 20.984], [7.282, 2.643, 22.368], [1.591, 5.422, 12.156], [2.011, 5.522, 19.147], [9.032, 6.603, 22.752], [5.391, 4.034, 17.359], [0.238, 10.168, 18.389], [3.811, 7.65, 12.889], [3.306, 1.907, 11.806], [7.488, 7.985, 17.104], [2.036, 3.796, 22.793], [7.286, 1.391, 20.781], [3.044, 7.553, 15.65], [3.79, 6.645, 20.787], [0.274, 1.394, 20.786], [1.537, 8.891, 15.517], [5.535, 5.234, 21.269], [0.28, 9.366, 20.987], [7.285, 6.644, 20.79], [5.379, 7.872, 18.611], [3.781, 9.365, 20.98], [9.03, 3.795, 22.801], [0.086, 2.03, 13.43], [7.384, 1.497, 18.662], [3.784, 7.896, 22.374], [3.636, 1.314, 13.582], [0.282, 7.899, 22.38], [9.032, 5.236, 21.277], [2.098, 0.228, 19.025], [5.533, 1.352, 22.733], [7.282, 7.896, 22.377], [3.781, 1.39, 20.781], [8.983, 0.216, 19.163], [7.284, 9.363, 20.983], [5.534, 6.601, 22.746], [7.141, 6.651, 18.606], [0.281, 2.648, 22.371], [3.479, 2.801, 17.264], [5.533, 10.479, 21.264], [0.284, 6.646, 20.795], [9.03, 9.047, 22.805], [2.031, 10.483, 21.27], [5.53, 3.793, 22.794], [3.902, 1.174, 18.46], [1.818, 1.947, 14.417], [1.155, 8.01, 13.031], [6.908, 5.448, 17.048], [2.03, 1.356, 22.738], [9.03, 10.483, 21.271], [5.801, 9.314, 17.239], [2.035, 5.236, 21.271], [7.365, 0.41, 16.847], [9.028, 1.352, 22.744], [3.889, 5.394, 16.943], [5.606, 2.526, 18.653], [1.984, 5.971, 14.916], [8.237, 5.038, 14.874], [10.492, 9.036, 14.478], [6.56, 7.602, 13.213], [0.622, 3.012, 16.684], [3.915, 3.387, 14.319], [10.317, 5.435, 16.864], [0.425, 5.868, 13.349], [0.154, 4.069, 14.24], [10.492, 8.28, 18.269], [7.188, 6.76, 15.068], [2.643, 7.66, 17.541], [2.921, 9.996, 13.295], [2.163, 3.841, 15.777]]}, "structure_after_r2SCAN": {"cell_angstrom": [10.5, 10.5, 28.0], "elements": "O Si O Si O O Si Si O Si O Si O O O O Si O O O O Si Si O O O Si O O O O O Si O O O O Si O O O O Si O O Si Si Si O O O Si O O Si O O O O O O Si Si O O O O O Si Si Si Si O O O O O Hf O Hf O Hf O O O O Hf O O O Hf O O O Hf Hf O O O O O Hf O O O Hf O O O O O Hf Hf Hf Hf Hf Hf O O Hf O O O O Hf Hf O Hf O O Hf O Hf O O O O Hf Hf Hf O O O O O O Ta O O O O Ta O O Pa O O Pa", "tags": "11000111100000111010100001100110101010001001010000001100100111111111110012121112111122121221121111122122122212211212212221221212222211112212121111111111111111", "positions_angstrom": [[2.062, 0.778, 9.696], [5.273, 7.823, 12.142], [5.775, 4.204, 5.456], [0.482, 7.724, 6.099], [7.397, 4.171, 7.466], [2.669, 3.439, 9.797], [5.545, 3.961, 14.169], [8.634, 0.461, 15.511], [5.305, 6.817, 10.871], [7.151, 4.893, 6.019], [1.87, 5.605, 8.335], [2.647, 4.184, 8.345], [4.549, 8.046, 6.357], [10.038, 4.964, 7.331], [7.239, 2.602, 9.557], [7.398, 5.344, 10.213], [6.42, 6.536, 9.729], [0.224, 9.252, 5.555], [7.525, 7.737, 9.693], [6.677, 8.81, 7.47], [5.619, 5.566, 14.28], [1.114, 0.074, 6.008], [10.056, 5.0, 5.7], [2.691, 8.866, 8.26], [0.391, 0.531, 7.376], [8.117, 1.729, 11.977], [2.217, 2.121, 10.649], [0.072, 7.45, 7.675], [1.223, 1.496, 5.226], [10.015, 5.964, 9.745], [6.3, 3.463, 12.814], [8.544, 4.627, 5.195], [2.864, 9.868, 9.532], [0.797, 4.043, 5.219], [4.41, 10.334, 9.432], [3.434, 2.932, 5.51], [6.965, 10.256, 9.723], [5.918, 7.465, 6.988], [4.088, 4.281, 7.61], [10.306, 6.548, 5.217], [6.173, 3.334, 15.537], [8.363, 1.619, 7.561], [0.286, 5.98, 8.355], [9.28, 3.666, 10.743], [2.669, 10.062, 6.061], [2.546, 8.694, 12.415], [9.507, 0.617, 8.183], [7.537, 9.067, 8.816], [5.611, 6.534, 8.28], [2.092, 7.518, 6.047], [8.942, 9.605, 8.288], [4.738, 3.371, 6.413], [5.715, 1.412, 11.157], [9.58, 1.236, 9.71], [7.131, 2.637, 7.95], [1.788, 3.089, 7.473], [9.008, 1.939, 14.876], [5.706, 2.26, 7.184], [6.842, 6.506, 6.051], [0.13, 0.064, 13.245], [2.534, 8.942, 10.829], [8.559, 2.258, 10.452], [5.584, 10.469, 10.506], [9.655, 7.378, 14.366], [9.25, 5.841, 12.204], [0.871, 2.325, 11.532], [5.324, 9.358, 11.639], [8.486, 9.702, 14.527], [6.521, 1.887, 12.472], [8.951, 5.244, 10.726], [1.808, 2.898, 5.835], [3.081, 8.616, 6.695], [5.097, 8.188, 15.527], [2.076, 9.184, 22.512], [5.691, 0.184, 18.773], [5.576, 9.182, 22.508], [8.344, 3.071, 17.574], [0.306, 6.43, 18.284], [5.756, 1.107, 13.669], [3.827, 2.785, 22.074], [5.539, 5.464, 18.863], [9.328, 3.807, 16.026], [4.313, 0.266, 16.576], [10.115, -0.031, 16.164], [3.829, 4.254, 20.683], [7.328, 4.253, 20.692], [3.824, 6.692, 18.421], [2.085, 6.741, 22.457], [8.981, 5.865, 18.845], [0.326, 4.257, 20.696], [7.325, 2.78, 22.079], [1.478, 5.496, 11.919], [2.085, 5.658, 18.881], [9.075, 6.74, 22.464], [5.386, 4.186, 17.123], [0.293, 10.226, 18.059], [3.78, 7.65, 12.872], [3.329, 1.839, 11.8], [7.548, 8.127, 16.844], [2.08, 3.933, 22.504], [7.33, 1.528, 20.493], [3.173, 7.502, 15.432], [3.834, 6.783, 20.498], [0.318, 1.531, 20.498], [1.578, 8.796, 15.343], [5.579, 5.372, 20.98], [0.324, 9.503, 20.698], [7.329, 6.781, 20.502], [5.452, 8.016, 18.372], [3.825, 9.502, 20.692], [9.074, 3.932, 22.512], [0.162, 2.037, 13.306], [7.404, 1.58, 18.395], [3.827, 8.034, 22.085], [3.693, 1.291, 13.587], [0.326, 8.036, 22.092], [9.076, 5.373, 20.988], [2.127, 0.342, 18.713], [5.577, 1.489, 22.444], [7.326, 8.033, 22.088], [3.825, 1.528, 20.492], [9.064, 0.322, 18.841], [7.328, 9.5, 20.694], [5.578, 6.738, 22.458], [7.182, 6.802, 18.329], [0.324, 2.785, 22.082], [3.483, 3.022, 17.119], [5.577, 10.616, 20.975], [0.328, 6.783, 20.506], [9.074, 9.184, 22.516], [2.074, 10.62, 20.981], [5.574, 3.931, 22.505], [3.935, 1.318, 18.181], [1.879, 1.995, 14.305], [1.114, 8.028, 12.912], [6.865, 5.636, 16.78], [2.074, 1.493, 22.449], [9.074, 10.62, 20.982], [5.813, 9.431, 16.95], [2.079, 5.373, 20.982], [7.392, 0.475, 16.596], [9.072, 1.49, 22.455], [3.883, 5.605, 16.629], [5.654, 2.65, 18.369], [1.998, 5.966, 14.688], [8.364, 5.081, 14.801], [10.49, 9.087, 14.403], [6.577, 7.657, 13.064], [0.644, 2.841, 16.492], [3.978, 3.417, 14.246], [10.621, 5.303, 16.658], [0.436, 5.925, 13.215], [0.232, 4.07, 14.096], [10.567, 8.338, 18.005], [7.336, 6.832, 14.837], [2.812, 7.903, 17.323], [2.941, 9.99, 13.285], [2.104, 3.913, 15.636]]}, "run_times": ["melt and quench of 2 cells with the learned potential PET-MAD, 64 runs (158 atoms): 1,996 to 6,061 s each on 4 vCPUs (AMD EPYC, Intel Xeon).", "r²SCAN relaxation, 128 runs (158 atoms): 222 to 3,724 s each on 16 vCPUs (AMD EPYC, Intel Xeon).", "HSE06 single point, 4 runs (158 atoms): 370 to 707 s each on 16 vCPUs (AMD EPYC, Intel Xeon)."]}